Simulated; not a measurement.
{"material": "Be on InGaAs₂(110)", "family": "semiconductors under one contact", "design": {"semiconductor": "InGaAs2", "face": "(110)", "contact": "Be"}, "name": "Be on InGaAs₂(110)", "semiconductor": "InGaAs2", "semiconductor_face": "(110)", "contact": "Be", "contact_structure": "hcp", "contact_space_group": "P6_3/mmc", "spin": "none, so any magnetic order is left out", "terminating_element": null, "segregated_element": null, "method": "Periodic cells of alternating semiconductor and contact, each with two interfaces and its own orientation of the contact, which takes the strain. The learned potential PET-MAD chose each cell's endings and arrangement. Our DFT code then relaxed all but the semiconductor's middle in r²SCAN (PAW, 480 eV). A barrier joins r²SCAN's Fermi level to the bulk's HSE06 band edges through the electrostatic potential in that middle, with spin–orbit coupling in the valence edge. It and the interface energy are means of the cell's two interfaces. The interface energy is against the bulk semiconductor and the strained contact, whose strain energy is the learned potential's, at the chemical potentials given, which are in the middle of any range that is left free, and against the pure element for any added atoms. That with no reservoir has each cell at the potentials that favour it least, of those that the two crystals allow with the difference between the two mixed elements held as given. A relaxation has settled once its forces are under 0.12 eV/Å and the next step promises under 0.03 eV, or once they are under 0.35 eV/Å and two steps have gained under 0.03 eV.", "check_against_measurements": {"summary": "The calculated electron barriers were compared with 84 published values, for cleanly laid metals and a few silicides on 16 semiconductors, and their difference between two semiconductors under one contact was 0.42 eV off (root mean square), or 0.38 eV without two partly finished cases. Diamond, SiC, GaN and ZnO were then set aside, as their barriers had been 0.6 to 1.2 eV off in separate checks of changing the contact, and on the other eleven it was 0.30 eV off, against 0.58 eV for predicting none, with barriers that were 0.16 eV too low on average, and nearly 0.4 eV on ZnS, ZnTe and CdTe. The difference between two contacts on one III–V crystal was worse than predicting none, and so was that between two nitrides or other such compounds on Si or Ge. On Ge, counting a later comparison, six of the seven contacts that were calculated under 0.35 eV measure 0.49 to 0.60. The ordered alloys, InAs, GaSb, AlSb, AlP, BP, BAs, BeTe, CdSe, the polar faces of CdS, compound contacts on any of these but Si and Ge, hole barriers, interface energies and the effect of changing the face are unchecked.", "properties": {"electron barrier": {"bar": "missed, with an error in a change of 0.42 eV, against a bar of 0.40 and 1.50 for predicting no change, once two partly finished cases are counted", "least_change_taken_as_resolved": "0.45 eV"}}, "failed": {"a barrier's change between two contacts on one III–V crystal": "an error in a change of 0.22 eV, against a bar of 0.40 and 0.17 for predicting no change", "a barrier's change between two nitrides or other such compounds on Si or Ge": "an error in a change of 0.36 eV, against a bar of 0.40 and 0.26 for predicting no change"}}, "notes": ["arsenic's chemical potential is against its layers as r²SCAN relaxed them, which lie much further apart than in grey arsenic", "every interface is clean and at 0 K; the search lets the outer 3 to 4 Å of each crystal mix, which for a reactive metal can take up most or all of the contact, as that may be only 11 Å thick", "the search is short and can miss the lowest arrangement, and the barriers have no image lowering or band bending", "the k-mesh is shifted to leave out the zone's centre, so states at a band's very edge aren't sampled; a negative barrier means that the Fermi level lies in the band, and its size is rough", "VASP supplied the band edges' small steps from the k-mesh to the true extrema, and the spin–orbit shift", "the two mixed elements' chemical potentials differ as the energies of formation of InAs and GaAs do, or as nearly as the contact allows", "InGaAs₂ is an ordered crystal, which stands for the alloy with equal parts"], "caution": "Some of these results are doubtful; see the notes after them.", "electron_barrier_eV": -0.39, "hole_barrier_eV": 0.91, "hse06_band_gap_eV": 0.52, "interface_energy_J_per_m2": 1.65, "interface_energy_with_no_reservoir_J_per_m2": 1.68, "values_are": "means over the cells", "cells_without_a_result": 0, "barrier_standard_error_eV": 0.08, "barrier_standard_error_is": "from these cells' scatter", "chemical_potentials_against_the_elements_eV": {"In": -0.36, "Ga": -0.49, "As": -0.36, "Be": 0.0}, "cells": [{"contact_face": "(0001)", "contact_strains_percent": [0.6, -2.8], "area_angstrom2": 73.8, "formula": "As39Be136Ga21In18", "electron_barrier_eV": -0.47, "hole_barrier_eV": 0.99, "interface_energy_J_per_m2": 1.64, "k_mesh": [4, 2, 1], "largest_force_eV_per_angstrom": 0.066, "relaxation_settled": true, "thickest_mixed_layer_angstrom": 0.0, "contact_atoms": 136, "contact_atoms_over_3.6_angstrom_from_the_semiconductors": 102, "structure_from_the_learned_potential": {"lattice_angstrom": [[0.0, 5.92, 0.0], [-12.462, 0.0, 0.0], [3.639, -0.618, 41.569]], "species": ["Be", "Be", "Be", "Be", "Be", "Be", "Be", "Be", "Be", "Be", "Be", "Be", "Be", "Be", "Be", "Be", "Be", "Be", "Be", "Be", "Be", "Be", "Be", "Be", "Be", "Be", "Be", "Be", "Be", "Be", "Be", "Be", "Be", "Be", "Ga", "As", "Ga", "As", "As", "Ga", "As", "As", "In", "As", "In", "In", "Ga", "Ga", "Ga", "As", "As", "As", "As", "In", "As", "In", "As", "In", "Ga", "As", "Ga", "As", "Ga", "As", "As", "In", "As", "In", "As", "In", "Ga", "As", "Ga", "As", "Ga", "As", "As", "In", "As", "In", "As", "In", "Ga", "As", "Ga", "As", "Ga", "As", "As", "As", "As", "In", "In", "In", "Ga", "Ga", "Ga", "As", "As", "As", "As", "As", "In", "As", "In", "In", "Ga", "As", "Ga", "Ga", "As", "As", "Be", "Be", "Be", "Be", "Be", "Be", "Be", "Be", "Be", "Be", "Be", "Be", "Be", "Be", "Be", "Be", "Be", "Be", "Be", "Be", "Be", "Be", "Be", "Be", "Be", "Be", "Be", "Be", "Be", "Be", "Be", "Be", "Be", "Be", "Be", "Be", "Be", "Be", "Be", "Be", "Be", "Be", "Be", "Be", "Be", "Be", "Be", "Be", "Be", "Be", "Be", "Be", "Be", "Be", "Be", "Be", "Be", "Be", "Be", "Be", "Be", "Be", "Be", "Be", "Be", "Be", "Be", "Be", "Be", "Be", "Be", "Be", "Be", "Be", "Be", "Be", "Be", "Be", "Be", "Be", "Be", "Be", "Be", "Be", "Be", "Be", "Be", "Be", "Be", "Be", "Be", "Be", "Be", "Be", "Be", "Be", "Be", "Be", "Be", "Be", "Be", "Be"], "cartesian_positions_angstrom": [[-11.998, 4.48, -15.319], [-1.734, 4.849, -15.32], [-3.938, 5.184, -15.311], [-7.601, 3.809, -15.312], [-8.34, 5.87, -15.304], [-0.272, 0.658, -15.295], [-9.787, 4.125, -15.29], [-1.01, 2.766, -15.286], [-5.399, 3.461, -15.272], [-6.864, 1.722, -15.269], [-6.139, 5.542, -15.268], [-11.258, 2.398, -15.269], [-9.073, 2.043, -15.265], [-2.469, 1.024, -15.267], [-3.191, 3.127, -15.25], [-10.536, 0.29, -15.251], [-4.663, 1.367, -15.243], [-0.526, 5.25, -13.564], [-7.863, 2.575, -13.525], [-4.96, 6.001, -13.512], [-6.428, 4.272, -13.506], [-12.259, 3.232, -13.51], [-2.746, 5.626, -13.509], [-10.833, 4.907, -13.501], [-8.603, 4.586, -13.461], [-7.143, 0.445, -13.462], [-9.334, 0.766, -13.459], [-1.98, 3.606, -13.462], [-1.228, 1.517, -13.462], [-11.531, 1.12, -13.452], [-4.204, 3.958, -13.424], [-3.428, 1.888, -13.411], [-5.659, 2.226, -13.408], [-10.067, 2.861, -13.347], [-12.448, 5.926, -11.427], [-6.115, 1.173, -11.446], [-8.317, 5.802, -11.398], [-10.349, 1.473, -11.43], [-2.205, 1.307, -11.405], [-4.086, 5.566, -11.342], [-0.009, 4.609, -9.358], [-8.283, 4.558, -9.325], [-6.256, 2.918, -9.417], [-4.154, 4.44, -9.237], [-2.035, 2.966, -9.344], [-10.395, 3.064, -9.302], [-12.462, 5.928, -7.237], [-8.296, 5.942, -7.231], [-4.157, 5.936, -7.233], [-6.233, 1.367, -7.301], [-10.385, 1.37, -7.304], [-2.062, 1.355, -7.285], [-8.308, 4.557, -5.193], [-10.385, 2.96, -5.193], [-4.154, 4.557, -5.193], [-6.231, 2.96, -5.193], [-12.462, 4.557, -5.193], [-2.077, 2.96, -5.193], [-8.308, 0.0, -3.116], [-10.385, 1.363, -3.116], [-4.154, 0.0, -3.116], [-6.231, 1.363, -3.116], [-12.462, 0.0, -3.116], [-2.077, 1.363, -3.116], [-8.308, 4.557, -1.038], [-10.385, 2.96, -1.038], [-4.154, 4.557, -1.038], [-6.231, 2.96, -1.038], [-12.462, 4.557, -1.038], [-2.077, 2.96, -1.038], [-8.308, 0.0, 1.038], [-10.385, 1.363, 1.038], [-4.154, 0.0, 1.038], [-6.231, 1.363, 1.038], [-12.462, 0.0, 1.038], [-2.077, 1.363, 1.038], [-8.308, 4.557, 3.116], [-10.385, 2.96, 3.116], [-4.154, 4.557, 3.116], [-6.231, 2.96, 3.116], [-12.462, 4.557, 3.116], [-2.077, 2.96, 3.116], [-8.308, 0.0, 5.193], [-10.385, 1.363, 5.193], [-4.154, 0.0, 5.193], [-6.231, 1.363, 5.193], [-12.462, 0.0, 5.193], [-2.077, 1.363, 5.193], [-8.312, 4.543, 7.26], [-4.146, 4.536, 7.272], [-0.006, 4.546, 7.278], [-6.234, 2.956, 7.257], [-10.39, 2.954, 7.271], [-2.073, 2.942, 7.269], [-8.324, 5.926, 9.295], [-4.15, 5.922, 9.308], [0.01, 5.926, 9.32], [-6.223, 1.339, 9.343], [-10.394, 1.362, 9.387], [-2.076, 1.362, 9.394], [-8.322, 4.436, 11.293], [-12.441, 4.52, 11.403], [-6.194, 2.99, 11.362], [-4.168, 4.622, 11.435], [-2.108, 3.053, 11.401], [-10.4, 2.885, 11.526], [-8.175, 5.56, 13.395], [-6.372, 1.385, 13.445], [-0.025, 5.744, 13.482], [-4.19, 5.954, 13.498], [-2.05, 1.46, 13.536], [-10.25, 1.099, 13.544], [-1.761, 2.858, 15.449], [-8.353, 3.939, 15.48], [-9.83, 2.216, 15.482], [-7.589, 1.844, 15.487], [-5.409, 1.446, 15.515], [-1.024, 0.727, 15.532], [-11.335, 0.402, 15.529], [-0.303, 4.564, 15.535], [-6.911, 5.595, 15.538], [-3.257, 1.068, 15.541], [-9.119, 5.977, 15.556], [-2.519, 4.882, 15.568], [-3.969, 3.19, 15.567], [-6.142, 3.57, 15.562], [-12.018, 2.537, 15.579], [-10.575, 4.24, 15.593], [-4.694, 5.211, 15.621], [-7.894, 0.547, 17.318], [-12.3, 1.242, 17.328], [-5.699, 6.091, 17.334], [-8.63, 2.637, 17.326], [-6.427, 2.281, 17.338], [-1.301, 5.401, 17.353], [-4.229, 1.916, 17.348], [-9.356, 4.718, 17.351], [-2.775, 3.645, 17.354], [-10.834, 2.973, 17.351], [-0.577, 3.323, 17.358], [-11.571, 5.058, 17.358], [-10.099, 0.897, 17.353], [-7.178, 4.364, 17.358], [-2.034, 1.578, 17.359], [-3.49, 5.736, 17.375], [-4.956, 4.001, 17.39], [-11.29, 0.403, 19.132], [-10.558, 4.233, 19.147], [-9.828, 2.148, 19.137], [-1.027, 0.743, 19.134], [-0.292, 4.575, 19.159], [-12.024, 2.491, 19.144], [-3.228, 1.089, 19.142], [-2.492, 4.918, 19.15], [-1.762, 2.831, 19.142], [-5.431, 1.443, 19.133], [-4.693, 5.27, 19.16], [-3.96, 3.181, 19.153], [-7.63, 1.797, 19.125], [-6.894, 5.627, 19.133], [-6.165, 3.533, 19.146], [-9.091, 5.977, 19.128], [-8.361, 3.888, 19.144], [-11.562, 5.059, 20.93], [-10.831, 2.969, 20.928], [-10.098, 0.879, 20.923], [-1.299, 5.405, 20.932], [-0.567, 3.315, 20.928], [-12.297, 1.225, 20.924], [-3.499, 5.748, 20.934], [-2.766, 3.661, 20.929], [-2.034, 1.571, 20.928], [-5.699, 6.098, 20.924], [-4.966, 4.008, 20.933], [-4.234, 1.917, 20.924], [-7.898, 0.529, 20.918], [-7.163, 4.361, 20.927], [-6.433, 2.268, 20.925], [-9.363, 4.712, 20.924], [-8.631, 2.62, 20.915], [-11.292, 0.4, 22.713], [-10.559, 4.227, 22.708], [-9.826, 2.138, 22.706], [-1.028, 0.746, 22.72], [-0.296, 4.577, 22.71], [-12.026, 2.486, 22.715], [-3.226, 1.093, 22.713], [-2.494, 4.924, 22.718], [-1.762, 2.833, 22.713], [-5.428, 1.438, 22.712], [-4.693, 5.27, 22.714], [-3.96, 3.179, 22.705], [-7.627, 1.787, 22.707], [-6.893, 5.618, 22.714], [-6.161, 3.524, 22.711], [-9.093, 5.97, 22.709], [-8.361, 3.876, 22.698], [-11.562, 5.061, 24.494], [-10.833, 2.962, 24.493], [-10.099, 0.873, 24.5], [-1.3, 5.407, 24.506], [-0.566, 3.315, 24.49], [-12.3, 1.229, 24.513], [-3.5, 5.752, 24.506], [-2.765, 3.662, 24.492], [-2.037, 1.575, 24.505], [-5.702, 6.091, 24.507], [-4.964, 4.003, 24.475], [-4.237, 1.917, 24.495], [-7.897, 0.519, 24.501], [-7.161, 4.352, 24.486], [-6.434, 2.259, 24.503], [-9.359, 4.699, 24.474], [-8.631, 2.61, 24.484]]}, "structure_relaxed_in_r2scan": {"lattice_angstrom": [[0.0, 5.92, 0.0], [-12.462, 0.0, 0.0], [3.64, -0.605, 41.532]], "species": ["Be", "Be", "Be", "Be", "Be", "Be", "Be", "Be", "Be", "Be", "Be", "Be", "Be", "Be", "Be", "Be", "Be", "Be", "Be", "Be", "Be", "Be", "Be", "Be", "Be", "Be", "Be", "Be", "Be", "Be", "Be", "Be", "Be", "Be", "Ga", "As", "Ga", "As", "As", "Ga", "As", "As", "In", "As", "In", "In", "Ga", "Ga", "Ga", "As", "As", "As", "As", "In", "As", "In", "As", "In", "Ga", "As", "Ga", "As", "Ga", "As", "As", "In", "As", "In", "As", "In", "Ga", "As", "Ga", "As", "Ga", "As", "As", "In", "As", "In", "As", "In", "Ga", "As", "Ga", "As", "Ga", "As", "As", "As", "As", "In", "In", "In", "Ga", "Ga", "Ga", "As", "As", "As", "As", "As", "In", "As", "In", "In", "Ga", "As", "Ga", "Ga", "As", "As", "Be", "Be", "Be", "Be", "Be", "Be", "Be", "Be", "Be", "Be", "Be", "Be", "Be", "Be", "Be", "Be", "Be", "Be", "Be", "Be", "Be", "Be", "Be", "Be", "Be", "Be", "Be", "Be", "Be", "Be", "Be", "Be", "Be", "Be", "Be", "Be", "Be", "Be", "Be", "Be", "Be", "Be", "Be", "Be", "Be", "Be", "Be", "Be", "Be", "Be", "Be", "Be", "Be", "Be", "Be", "Be", "Be", "Be", "Be", "Be", "Be", "Be", "Be", "Be", "Be", "Be", "Be", "Be", "Be", "Be", "Be", "Be", "Be", "Be", "Be", "Be", "Be", "Be", "Be", "Be", "Be", "Be", "Be", "Be", "Be", "Be", "Be", "Be", "Be", "Be", "Be", "Be", "Be", "Be", "Be", "Be", "Be", "Be", "Be", "Be", "Be", "Be"], "cartesian_positions_angstrom": [[-11.988, 4.465, -15.299], [-1.725, 4.834, -15.303], [-3.919, 5.183, -15.283], [-7.594, 3.801, -15.296], [-8.328, 5.861, -15.304], [-0.259, 0.64, -15.308], [-9.782, 4.115, -15.275], [-1.002, 2.748, -15.272], [-5.396, 3.461, -15.254], [-6.858, 1.706, -15.249], [-6.133, 5.527, -15.255], [-11.262, 2.38, -15.252], [-9.064, 2.029, -15.254], [-2.457, 1.013, -15.256], [-3.185, 3.121, -15.227], [-10.529, 0.277, -15.244], [-4.65, 1.358, -15.213], [-0.519, 5.264, -13.547], [-7.879, 2.587, -13.525], [-4.982, 6.014, -13.49], [-6.438, 4.265, -13.491], [-12.271, 3.232, -13.507], [-2.74, 5.631, -13.498], [-10.828, 4.896, -13.488], [-8.626, 4.598, -13.44], [-7.164, 0.44, -13.464], [-9.341, 0.772, -13.473], [-1.967, 3.613, -13.45], [-1.219, 1.506, -13.436], [-11.538, 1.118, -13.459], [-4.221, 3.966, -13.387], [-3.436, 1.899, -13.397], [-5.657, 2.232, -13.385], [-10.063, 2.871, -13.337], [-12.487, 6.043, -11.442], [-6.106, 1.118, -11.415], [-8.34, 5.816, -11.406], [-10.331, 1.461, -11.378], [-2.279, 1.324, -11.345], [-4.072, 5.537, -11.332], [-0.026, 4.643, -9.376], [-8.277, 4.551, -9.316], [-6.258, 2.892, -9.436], [-4.175, 4.428, -9.194], [-2.042, 2.988, -9.332], [-10.406, 3.092, -9.327], [-12.457, 5.934, -7.261], [-8.302, 5.939, -7.258], [-4.164, 5.942, -7.248], [-6.239, 1.369, -7.288], [-10.387, 1.384, -7.307], [-2.066, 1.357, -7.275], [-8.308, 4.557, -5.193], [-10.385, 2.96, -5.193], [-4.154, 4.557, -5.193], [-6.231, 2.96, -5.193], [-12.462, 4.557, -5.193], [-2.077, 2.96, -5.193], [-8.308, 0.0, -3.116], [-10.385, 1.363, -3.116], [-4.154, 0.0, -3.116], [-6.231, 1.363, -3.116], [-12.462, 0.0, -3.116], [-2.077, 1.363, -3.116], [-8.308, 4.557, -1.038], [-10.385, 2.96, -1.038], [-4.154, 4.557, -1.038], [-6.231, 2.96, -1.038], [-12.462, 4.557, -1.038], [-2.077, 2.96, -1.038], [-8.308, 0.0, 1.038], [-10.385, 1.363, 1.038], [-4.154, 0.0, 1.038], [-6.231, 1.363, 1.038], [-12.462, 0.0, 1.038], [-2.077, 1.363, 1.038], [-8.308, 4.557, 3.116], [-10.385, 2.96, 3.116], [-4.154, 4.557, 3.116], [-6.231, 2.96, 3.116], [-12.462, 4.557, 3.116], [-2.077, 2.96, 3.116], [-8.308, 0.0, 5.193], [-10.385, 1.363, 5.193], [-4.154, 0.0, 5.193], [-6.231, 1.363, 5.193], [-12.462, 0.0, 5.193], [-2.077, 1.363, 5.193], [-8.309, 4.552, 7.254], [-4.147, 4.546, 7.265], [-0.007, 4.552, 7.266], [-6.231, 2.952, 7.284], [-10.389, 2.955, 7.291], [-2.074, 2.94, 7.293], [-8.322, 5.927, 9.318], [-4.147, 5.92, 9.331], [0.009, 5.918, 9.338], [-6.221, 1.342, 9.358], [-10.396, 1.356, 9.377], [-2.074, 1.362, 9.399], [-8.337, 4.42, 11.274], [-12.43, 4.525, 11.395], [-6.193, 2.995, 11.398], [-4.166, 4.629, 11.441], [-2.098, 3.064, 11.42], [-10.41, 2.865, 11.539], [-8.202, 5.533, 13.411], [-6.404, 1.321, 13.408], [-0.04, 5.769, 13.495], [-4.183, 6.012, 13.512], [-2.031, 1.435, 13.482], [-10.255, 1.07, 13.503], [-1.745, 2.846, 15.427], [-8.356, 3.926, 15.469], [-9.814, 2.201, 15.463], [-7.584, 1.835, 15.476], [-5.39, 1.438, 15.512], [-1.012, 0.72, 15.567], [-11.324, 0.399, 15.542], [-0.305, 4.555, 15.518], [-6.896, 5.594, 15.547], [-3.253, 1.069, 15.562], [-9.113, 5.967, 15.585], [-2.494, 4.863, 15.589], [-3.957, 3.178, 15.586], [-6.115, 3.569, 15.578], [-12.012, 2.536, 15.581], [-10.563, 4.22, 15.592], [-4.672, 5.214, 15.618], [-7.893, 0.548, 17.326], [-12.306, 1.249, 17.344], [-5.698, 6.106, 17.337], [-8.637, 2.641, 17.325], [-6.426, 2.286, 17.328], [-1.301, 5.403, 17.364], [-4.228, 1.927, 17.37], [-9.36, 4.715, 17.357], [-2.778, 3.649, 17.366], [-10.843, 2.977, 17.352], [-0.585, 3.32, 17.341], [-11.567, 5.061, 17.36], [-10.11, 0.896, 17.352], [-7.173, 4.376, 17.357], [-2.046, 1.576, 17.354], [-3.489, 5.747, 17.392], [-4.954, 4.006, 17.384], [-11.288, 0.39, 19.131], [-10.549, 4.222, 19.149], [-9.817, 2.142, 19.123], [-1.02, 0.731, 19.135], [-0.285, 4.561, 19.142], [-12.017, 2.482, 19.15], [-3.226, 1.085, 19.145], [-2.485, 4.913, 19.152], [-1.751, 2.829, 19.127], [-5.422, 1.432, 19.128], [-4.684, 5.256, 19.155], [-3.953, 3.176, 19.155], [-7.623, 1.786, 19.112], [-6.886, 5.617, 19.133], [-6.151, 3.525, 19.142], [-9.082, 5.963, 19.121], [-8.352, 3.88, 19.128], [-11.562, 5.063, 20.922], [-10.834, 2.976, 20.921], [-10.102, 0.889, 20.918], [-1.3, 5.414, 20.935], [-0.568, 3.325, 20.92], [-12.296, 1.235, 20.924], [-3.499, 5.758, 20.932], [-2.771, 3.675, 20.924], [-2.037, 1.584, 20.924], [-5.702, 6.106, 20.919], [-4.968, 4.017, 20.926], [-4.238, 1.928, 20.921], [-7.899, 0.539, 20.906], [-7.168, 4.372, 20.919], [-6.432, 2.277, 20.916], [-9.365, 4.719, 20.917], [-8.636, 2.632, 20.907], [-11.285, 0.39, 22.701], [-10.548, 4.221, 22.696], [-9.818, 2.134, 22.693], [-1.019, 0.74, 22.714], [-0.285, 4.57, 22.702], [-12.016, 2.481, 22.712], [-3.219, 1.09, 22.71], [-2.485, 4.921, 22.709], [-1.755, 2.834, 22.702], [-5.418, 1.432, 22.697], [-4.681, 5.26, 22.702], [-3.952, 3.175, 22.695], [-7.62, 1.783, 22.694], [-6.887, 5.611, 22.705], [-6.153, 3.519, 22.697], [-9.082, 5.961, 22.686], [-8.354, 3.875, 22.689], [-11.56, 5.069, 24.48], [-10.831, 2.976, 24.48], [-10.097, 0.889, 24.487], [-1.3, 5.422, 24.5], [-0.57, 3.334, 24.489], [-12.296, 1.244, 24.51], [-3.499, 5.762, 24.491], [-2.77, 3.679, 24.471], [-2.034, 1.596, 24.5], [-5.702, 6.104, 24.491], [-4.97, 4.014, 24.474], [-4.238, 1.931, 24.478], [-7.899, 0.533, 24.476], [-7.166, 4.366, 24.471], [-6.434, 2.274, 24.495], [-9.362, 4.712, 24.459], [-8.637, 2.629, 24.462]]}}, {"contact_face": "(0001)", "contact_strains_percent": [3.4, -2.6], "area_angstrom2": 49.2, "formula": "As26Be88Ga14In12", "electron_barrier_eV": -0.46, "hole_barrier_eV": 0.98, "interface_energy_J_per_m2": 1.68, "k_mesh": [4, 4, 1], "largest_force_eV_per_angstrom": 0.053, "relaxation_settled": true, "thickest_mixed_layer_angstrom": 0.0, "contact_atoms": 88, "contact_atoms_over_3.6_angstrom_from_the_semiconductors": 66, "structure_from_the_learned_potential": {"lattice_angstrom": [[0.0, 5.92, 0.0], [-8.308, 0.0, 0.0], [3.515, -0.684, 41.521]], "species": ["Be", "Be", "Be", "Be", "Be", "Be", "Be", "Be", "Be", "Be", "Be", "Be", "Be", "Be", "Be", "Be", "Be", "Be", "Be", "Be", "Be", "Be", "Ga", "As", "As", "Ga", "As", "As", "In", "In", "Ga", "Ga", "As", "As", "As", "In", "As", "In", "Ga", "As", "Ga", "As", "As", "In", "As", "In", "Ga", "As", "Ga", "As", "As", "In", "As", "In", "Ga", "As", "Ga", "As", "As", "As", "In", "In", "Ga", "Ga", "As", "As", "As", "In", "As", "In", "Ga", "Ga", "As", "As", "Be", "Be", "Be", "Be", "Be", "Be", "Be", "Be", "Be", "Be", "Be", "Be", "Be", "Be", "Be", "Be", "Be", "Be", "Be", "Be", "Be", "Be", "Be", "Be", "Be", "Be", "Be", "Be", "Be", "Be", "Be", "Be", "Be", "Be", "Be", "Be", "Be", "Be", "Be", "Be", "Be", "Be", "Be", "Be", "Be", "Be", "Be", "Be", "Be", "Be", "Be", "Be", "Be", "Be", "Be", "Be", "Be", "Be", "Be", "Be", "Be", "Be", "Be", "Be", "Be", "Be"], "cartesian_positions_angstrom": [[-3.555, 4.256, -15.301], [-5.808, 4.808, -15.29], [-8.081, 5.328, -15.283], [-4.315, 0.496, -15.275], [-1.274, 3.723, -15.258], [-5.084, 2.661, -15.257], [-2.794, 2.115, -15.253], [-6.581, 1.041, -15.244], [-2.05, 5.864, -15.244], [-0.536, 1.572, -15.223], [-7.318, 3.211, -15.218], [-4.522, 5.046, -13.528], [-3.806, 2.994, -13.508], [-2.314, 4.554, -13.502], [-0.812, 0.261, -13.497], [-6.812, 5.604, -13.484], [-5.268, 1.37, -13.45], [-3.05, 0.805, -13.442], [-6.041, 3.524, -13.427], [-0.039, 4.077, -13.41], [-7.556, 1.93, -13.411], [-1.55, 2.455, -13.373], [-4.138, 5.899, -11.425], [-6.353, 1.354, -11.437], [-1.934, 1.288, -11.428], [-8.246, 5.614, -11.356], [-4.154, 4.589, -9.363], [-8.302, 4.49, -9.242], [-2.102, 2.984, -9.375], [-6.202, 2.983, -9.337], [-4.145, 5.921, -7.238], [-8.31, 5.954, -7.224], [-2.086, 1.374, -7.304], [-6.213, 1.358, -7.292], [-4.154, 4.557, -5.193], [-6.231, 2.96, -5.193], [-8.308, 4.557, -5.193], [-2.077, 2.96, -5.193], [-4.154, 0.0, -3.116], [-6.231, 1.363, -3.116], [-8.308, 0.0, -3.116], [-2.077, 1.363, -3.116], [-4.154, 4.557, -1.038], [-6.231, 2.96, -1.038], [-8.308, 4.557, -1.038], [-2.077, 2.96, -1.038], [-4.154, 0.0, 1.038], [-6.231, 1.363, 1.038], [-8.308, 0.0, 1.038], [-2.077, 1.363, 1.038], [-4.154, 4.557, 3.116], [-6.231, 2.96, 3.116], [-8.308, 4.557, 3.116], [-2.077, 2.96, 3.116], [-4.154, 0.0, 5.193], [-6.231, 1.363, 5.193], [-8.308, 0.0, 5.193], [-2.077, 1.363, 5.193], [-4.154, 4.532, 7.264], [-8.317, 4.542, 7.267], [-6.24, 2.95, 7.265], [-2.078, 2.944, 7.271], [-4.139, 5.923, 9.295], [-0.031, 5.912, 9.316], [-6.237, 1.316, 9.348], [-2.086, 1.376, 9.397], [-8.313, 4.48, 11.363], [-6.22, 2.976, 11.345], [-4.17, 4.549, 11.386], [-2.116, 2.941, 11.524], [-8.225, 5.687, 13.445], [-4.225, 5.761, 13.479], [-2.023, 1.142, 13.499], [-6.295, 1.462, 13.539], [-6.069, 3.048, 15.435], [-0.061, 3.635, 15.501], [-1.572, 2.04, 15.51], [-3.069, 0.364, 15.519], [-5.265, 0.859, 15.522], [-7.609, 1.445, 15.527], [-4.541, 4.626, 15.532], [-6.846, 5.164, 15.548], [-3.8, 2.556, 15.58], [-0.795, 5.704, 15.622], [-2.295, 4.138, 15.606], [-5.562, 5.512, 17.323], [-0.28, 2.288, 17.322], [-7.09, 3.891, 17.318], [-4.052, 1.232, 17.319], [-7.814, 6.05, 17.341], [-6.317, 1.76, 17.335], [-2.548, 2.838, 17.342], [-4.825, 3.376, 17.344], [-1.787, 0.679, 17.346], [-3.307, 4.983, 17.358], [-1.014, 4.435, 17.37], [-1.554, 1.979, 19.128], [-0.792, 5.742, 19.129], [-0.037, 3.587, 19.129], [-3.82, 2.518, 19.127], [-3.064, 0.364, 19.119], [-2.308, 4.13, 19.138], [-6.087, 3.049, 19.121], [-5.331, 0.897, 19.113], [-4.574, 4.665, 19.142], [-7.593, 1.434, 19.12], [-6.836, 5.199, 19.126], [-1.787, 0.669, 20.908], [-1.03, 4.438, 20.912], [-0.275, 2.285, 20.902], [-4.052, 1.208, 20.906], [-3.296, 4.977, 20.915], [-2.542, 2.824, 20.912], [-6.317, 1.746, 20.908], [-5.562, 5.517, 20.908], [-4.807, 3.362, 20.909], [-7.828, 6.051, 20.908], [-7.07, 3.899, 20.906], [-1.55, 1.971, 22.69], [-0.795, 5.74, 22.693], [-0.039, 3.583, 22.68], [-3.817, 2.506, 22.696], [-3.061, 0.357, 22.694], [-2.306, 4.121, 22.69], [-6.082, 3.043, 22.69], [-5.327, 0.893, 22.698], [-4.574, 4.661, 22.69], [-7.591, 1.432, 22.689], [-6.837, 5.199, 22.695], [-1.791, 0.667, 24.478], [-1.025, 4.43, 24.45], [-0.277, 2.276, 24.466], [-4.054, 1.208, 24.489], [-3.295, 4.976, 24.472], [-2.544, 2.818, 24.476], [-6.317, 1.741, 24.482], [-5.56, 5.51, 24.484], [-4.802, 3.354, 24.466], [-7.824, 6.046, 24.48], [-7.066, 3.889, 24.467]]}, "structure_relaxed_in_r2scan": {"lattice_angstrom": [[0.0, 5.92, 0.0], [-8.308, 0.0, 0.0], [3.535, -0.685, 41.465]], "species": ["Be", "Be", "Be", "Be", "Be", "Be", "Be", "Be", "Be", "Be", "Be", "Be", "Be", "Be", "Be", "Be", "Be", "Be", "Be", "Be", "Be", "Be", "Ga", "As", "As", "Ga", "As", "As", "In", "In", "Ga", "Ga", "As", "As", "As", "In", "As", "In", "Ga", "As", "Ga", "As", "As", "In", "As", "In", "Ga", "As", "Ga", "As", "As", "In", "As", "In", "Ga", "As", "Ga", "As", "As", "As", "In", "In", "Ga", "Ga", "As", "As", "As", "In", "As", "In", "Ga", "Ga", "As", "As", "Be", "Be", "Be", "Be", "Be", "Be", "Be", "Be", "Be", "Be", "Be", "Be", "Be", "Be", "Be", "Be", "Be", "Be", "Be", "Be", "Be", "Be", "Be", "Be", "Be", "Be", "Be", "Be", "Be", "Be", "Be", "Be", "Be", "Be", "Be", "Be", "Be", "Be", "Be", "Be", "Be", "Be", "Be", "Be", "Be", "Be", "Be", "Be", "Be", "Be", "Be", "Be", "Be", "Be", "Be", "Be", "Be", "Be", "Be", "Be", "Be", "Be", "Be", "Be", "Be", "Be"], "cartesian_positions_angstrom": [[-3.565, 4.251, -15.283], [-5.823, 4.81, -15.274], [-8.088, 5.335, -15.26], [-4.324, 0.494, -15.278], [-1.282, 3.73, -15.25], [-5.092, 2.654, -15.232], [-2.804, 2.111, -15.233], [-6.592, 1.046, -15.231], [-2.067, 5.869, -15.236], [-0.541, 1.571, -15.208], [-7.333, 3.219, -15.196], [-4.522, 5.052, -13.528], [-3.815, 2.996, -13.514], [-2.321, 4.55, -13.496], [-0.835, 0.282, -13.491], [-6.819, 5.612, -13.48], [-5.272, 1.35, -13.434], [-3.068, 0.809, -13.455], [-6.034, 3.532, -13.409], [-0.064, 4.087, -13.376], [-7.57, 1.943, -13.404], [-1.553, 2.467, -13.353], [-4.167, 5.944, -11.451], [-6.38, 1.365, -11.384], [-1.91, 1.22, -11.403], [-8.205, 5.588, -11.362], [-4.147, 4.592, -9.378], [-8.299, 4.484, -9.211], [-2.082, 2.972, -9.419], [-6.195, 2.994, -9.33], [-4.137, 5.914, -7.268], [-8.312, 5.962, -7.242], [-2.09, 1.384, -7.301], [-6.209, 1.357, -7.278], [-4.154, 4.557, -5.193], [-6.231, 2.96, -5.193], [-8.308, 4.557, -5.193], [-2.077, 2.96, -5.193], [-4.154, 0.0, -3.116], [-6.231, 1.363, -3.116], [-8.308, 0.0, -3.116], [-2.077, 1.363, -3.116], [-4.154, 4.557, -1.038], [-6.231, 2.96, -1.038], [-8.308, 4.557, -1.038], [-2.077, 2.96, -1.038], [-4.154, 0.0, 1.038], [-6.231, 1.363, 1.038], [-8.308, 0.0, 1.038], [-2.077, 1.363, 1.038], [-4.154, 4.557, 3.116], [-6.231, 2.96, 3.116], [-8.308, 4.557, 3.116], [-2.077, 2.96, 3.116], [-4.154, 0.0, 5.193], [-6.231, 1.363, 5.193], [-8.308, 0.0, 5.193], [-2.077, 1.363, 5.193], [-4.153, 4.538, 7.261], [-8.314, 4.547, 7.262], [-6.236, 2.943, 7.294], [-2.076, 2.94, 7.297], [-4.131, 5.904, 9.33], [-0.027, 5.91, 9.336], [-6.229, 1.308, 9.36], [-2.086, 1.371, 9.407], [-8.315, 4.466, 11.345], [-6.21, 2.98, 11.367], [-4.155, 4.539, 11.407], [-2.099, 2.909, 11.579], [-8.169, 5.658, 13.467], [-4.257, 5.789, 13.516], [-2.009, 1.056, 13.489], [-6.311, 1.434, 13.494], [-6.063, 3.06, 15.455], [-0.087, 3.641, 15.497], [-1.579, 2.043, 15.514], [-3.079, 0.371, 15.56], [-5.271, 0.865, 15.549], [-7.615, 1.463, 15.546], [-4.551, 4.629, 15.53], [-6.851, 5.166, 15.564], [-3.808, 2.564, 15.604], [-0.799, 5.734, 15.625], [-2.304, 4.13, 15.619], [-5.575, 5.522, 17.342], [-0.294, 2.297, 17.336], [-7.097, 3.896, 17.321], [-4.06, 1.236, 17.338], [-7.819, 6.056, 17.36], [-6.323, 1.761, 17.333], [-2.549, 2.845, 17.357], [-4.841, 3.387, 17.347], [-1.799, 0.694, 17.354], [-3.309, 4.985, 17.365], [-1.022, 4.451, 17.364], [-1.561, 1.977, 19.116], [-0.793, 5.736, 19.126], [-0.042, 3.596, 19.121], [-3.818, 2.519, 19.126], [-3.066, 0.361, 19.12], [-2.3, 4.12, 19.136], [-6.085, 3.046, 19.112], [-5.336, 0.895, 19.114], [-4.573, 4.662, 19.131], [-7.594, 1.434, 19.118], [-6.833, 5.193, 19.127], [-1.794, 0.682, 20.899], [-1.032, 4.454, 20.902], [-0.281, 2.296, 20.896], [-4.056, 1.22, 20.897], [-3.304, 4.985, 20.903], [-2.544, 2.83, 20.9], [-6.319, 1.755, 20.899], [-5.564, 5.526, 20.906], [-4.814, 3.376, 20.901], [-7.83, 6.063, 20.899], [-7.08, 3.909, 20.893], [-1.547, 1.964, 22.672], [-0.788, 5.734, 22.669], [-0.04, 3.583, 22.664], [-3.816, 2.509, 22.682], [-3.059, 0.355, 22.674], [-2.301, 4.122, 22.669], [-6.074, 3.044, 22.665], [-5.325, 0.886, 22.676], [-4.567, 4.654, 22.673], [-7.586, 1.434, 22.675], [-6.837, 5.198, 22.677], [-1.788, 0.676, 24.451], [-1.018, 4.437, 24.431], [-0.281, 2.295, 24.44], [-4.057, 1.227, 24.465], [-3.297, 4.986, 24.445], [-2.544, 2.825, 24.452], [-6.315, 1.751, 24.458], [-5.554, 5.515, 24.457], [-4.8, 3.373, 24.448], [-7.822, 6.06, 24.451], [-7.076, 3.904, 24.433]]}}, {"contact_face": "(0001)", "contact_strains_percent": [4.8, 0.6], "area_angstrom2": 98.4, "formula": "As52Be167Ga28In24", "electron_barrier_eV": -0.48, "hole_barrier_eV": 1.0, "interface_energy_J_per_m2": 1.69, "k_mesh": [4, 4, 1], "largest_force_eV_per_angstrom": 0.058, "relaxation_settled": true, "thickest_mixed_layer_angstrom": 0.0, "contact_atoms": 167, "contact_atoms_over_3.6_angstrom_from_the_semiconductors": 126, "structure_from_the_learned_potential": {"lattice_angstrom": [[8.308, 5.92, 0.0], [-8.308, 5.92, 0.0], [6.232, -0.878, 41.425]], "species": ["Be", "Be", "Be", "Be", "Be", "Be", "Be", "Be", "Be", "Be", "Be", "Be", "Be", "Be", "Be", "Be", "Be", "Be", "Be", "Be", "Be", "Be", "Be", "Be", "Be", "Be", "Be", "Be", "Be", "Be", "Be", "Be", "Be", "Be", "Be", "Be", "Be", "Be", "Be", "Be", "Be", "Ga", "As", "As", "Ga", "As", "As", "Ga", "Ga", "As", "As", "As", "As", "In", "In", "In", "In", "Ga", "Ga", "Ga", "Ga", "As", "As", "As", "As", "As", "In", "As", "In", "As", "In", "As", "In", "Ga", "As", "Ga", "As", "Ga", "As", "Ga", "As", "As", "In", "As", "In", "As", "In", "As", "In", "Ga", "As", "Ga", "As", "Ga", "As", "Ga", "As", "As", "In", "As", "In", "As", "In", "As", "In", "Ga", "As", "Ga", "As", "Ga", "As", "Ga", "As", "As", "As", "As", "As", "In", "In", "In", "In", "Ga", "Ga", "Ga", "Ga", "As", "As", "As", "As", "As", "As", "As", "As", "In", "In", "In", "In", "Ga", "Ga", "Ga", "Ga", "As", "As", "As", "As", "Be", "Be", "Be", "Be", "Be", "Be", "Be", "Be", "Be", "Be", "Be", "Be", "Be", "Be", "Be", "Be", "Be", "Be", "Be", "Be", "Be", "Be", "Be", "Be", "Be", "Be", "Be", "Be", "Be", "Be", "Be", "Be", "Be", "Be", "Be", "Be", "Be", "Be", "Be", "Be", "Be", "Be", "Be", "Be", "Be", "Be", "Be", "Be", "Be", "Be", "Be", "Be", "Be", "Be", "Be", "Be", "Be", "Be", "Be", "Be", "Be", "Be", "Be", "Be", "Be", "Be", "Be", "Be", "Be", "Be", "Be", "Be", "Be", "Be", "Be", "Be", "Be", "Be", "Be", "Be", "Be", "Be", "Be", "Be", "Be", "Be", "Be", "Be", "Be", "Be", "Be", "Be", "Be", "Be", "Be", "Be", "Be", "Be", "Be", "Be", "Be", "Be", "Be", "Be", "Be", "Be", "Be", "Be", "Be", "Be", "Be", "Be", "Be", "Be", "Be", "Be", "Be", "Be", "Be", "Be", "Be", "Be", "Be", "Be", "Be", "Be"], "cartesian_positions_angstrom": [[0.007, 5.215, -15.222], [-5.962, 7.205, -15.222], [5.978, 7.205, -15.222], [-4.746, 5.212, -15.213], [4.763, 5.211, -15.213], [3.539, 3.262, -15.196], [1.189, 11.111, -15.188], [-3.522, 3.263, -15.196], [-1.173, 11.112, -15.189], [-2.365, 9.13, -15.182], [2.382, 9.129, -15.182], [3.607, 7.214, -15.183], [-3.589, 7.215, -15.183], [-1.172, 3.262, -15.181], [1.188, 3.262, -15.18], [0.009, 1.273, -15.179], [-1.176, 7.167, -15.162], [1.19, 7.165, -15.162], [2.363, 5.244, -15.166], [-2.348, 5.246, -15.166], [0.007, 9.075, -15.099], [-5.909, 4.546, -13.451], [5.927, 4.546, -13.451], [-4.801, 6.555, -13.455], [0.007, 2.675, -13.444], [4.815, 6.554, -13.454], [3.594, 8.583, -13.43], [1.17, 4.606, -13.416], [-3.578, 8.584, -13.428], [-1.157, 4.606, -13.416], [-3.598, 4.574, -13.4], [3.615, 4.576, -13.401], [0.009, 10.468, -13.381], [7.181, 6.533, -13.395], [-7.168, 6.533, -13.393], [2.565, 6.54, -13.395], [-2.552, 6.539, -13.391], [-2.342, 2.659, -13.349], [2.356, 2.66, -13.348], [1.285, 8.556, -13.302], [-1.271, 8.559, -13.298], [0.009, 5.569, -11.472], [6.064, 7.239, -11.47], [-6.047, 7.238, -11.47], [0.003, 11.704, -11.383], [1.789, 7.304, -11.419], [-1.769, 7.3, -11.418], [3.907, 5.826, -11.37], [-3.897, 5.826, -11.37], [4.111, 4.553, -9.321], [-4.096, 4.554, -9.32], [0.008, 4.484, -9.295], [0.008, 10.523, -9.285], [-2.075, 8.953, -9.382], [2.091, 8.953, -9.381], [-2.061, 2.94, -9.329], [2.075, 2.939, -9.328], [0.003, 5.931, -7.252], [4.125, 5.934, -7.231], [-4.119, 5.936, -7.23], [0.002, 11.873, -7.206], [-2.064, 7.316, -7.32], [2.073, 7.315, -7.32], [6.215, 7.26, -7.277], [-6.208, 7.26, -7.276], [-4.154, 4.557, -5.193], [2.077, 8.88, -5.193], [0.0, 10.478, -5.193], [-2.077, 8.88, -5.193], [0.0, 4.557, -5.193], [-2.077, 2.96, -5.193], [4.154, 4.557, -5.193], [2.077, 2.96, -5.193], [-4.154, 5.92, -3.116], [2.077, 7.283, -3.116], [-8.308, 5.92, -3.116], [-2.077, 7.283, -3.116], [0.0, 5.92, -3.116], [6.231, 7.283, -3.116], [4.154, 5.92, -3.116], [-6.231, 7.283, -3.116], [-4.154, 4.557, -1.038], [2.077, 8.88, -1.038], [0.0, 10.478, -1.038], [-2.077, 8.88, -1.038], [0.0, 4.557, -1.038], [-2.077, 2.96, -1.038], [4.154, 4.557, -1.038], [2.077, 2.96, -1.038], [-4.154, 5.92, 1.038], [2.077, 7.283, 1.038], [-8.308, 5.92, 1.038], [-2.077, 7.283, 1.038], [0.0, 5.92, 1.038], [6.231, 7.283, 1.038], [4.154, 5.92, 1.038], [-6.231, 7.283, 1.038], [-4.154, 4.557, 3.116], [2.077, 8.88, 3.116], [0.0, 10.478, 3.116], [-2.077, 8.88, 3.116], [0.0, 4.557, 3.116], [-2.077, 2.96, 3.116], [4.154, 4.557, 3.116], [2.077, 2.96, 3.116], [-4.154, 5.92, 5.193], [2.077, 7.283, 5.193], [-8.308, 5.92, 5.193], [-2.077, 7.283, 5.193], [0.0, 5.92, 5.193], [6.231, 7.283, 5.193], [4.154, 5.92, 5.193], [-6.231, 7.283, 5.193], [0.003, 10.45, 7.259], [4.147, 4.53, 7.259], [-4.154, 4.54, 7.271], [-0.005, 4.541, 7.272], [-2.08, 8.867, 7.264], [2.07, 2.945, 7.268], [2.077, 8.865, 7.269], [-2.08, 2.946, 7.272], [0.028, 11.827, 9.296], [4.119, 5.908, 9.296], [-4.148, 5.921, 9.315], [-0.015, 5.921, 9.317], [6.228, 7.21, 9.339], [2.066, 7.276, 9.381], [-6.227, 7.276, 9.38], [-2.081, 7.29, 9.388], [-4.082, 4.483, 11.37], [-0.082, 4.482, 11.371], [4.079, 4.536, 11.378], [0.07, 10.455, 11.378], [-2.081, 9.002, 11.375], [-2.083, 2.836, 11.424], [2.018, 2.946, 11.468], [2.128, 8.862, 11.474], [-3.962, 5.729, 13.427], [-0.204, 5.722, 13.43], [0.139, 11.639, 13.481], [4.015, 5.715, 13.483], [-6.034, 7.189, 13.52], [1.872, 7.179, 13.525], [-2.075, 7.493, 13.544], [6.23, 7.104, 13.544], [-2.067, 2.426, 15.448], [2.665, 2.393, 15.468], [1.51, 8.316, 15.469], [-0.791, 4.374, 15.487], [-3.345, 4.376, 15.488], [-3.248, 8.303, 15.494], [-0.89, 8.306, 15.495], [0.272, 10.27, 15.51], [3.899, 4.348, 15.511], [5.08, 6.333, 15.544], [-6.873, 6.312, 15.538], [2.732, 6.313, 15.54], [7.394, 6.332, 15.546], [-5.63, 4.342, 15.552], [-2.066, 6.245, 15.56], [1.496, 4.34, 15.557], [-2.069, 10.26, 15.571], [0.382, 6.285, 15.621], [-4.514, 6.281, 15.627], [0.295, 2.445, 15.607], [3.877, 8.365, 15.61], [-2.07, 3.744, 17.281], [0.306, 7.652, 17.298], [-4.446, 7.651, 17.298], [2.703, 3.714, 17.318], [1.465, 9.636, 17.318], [6.239, 5.686, 17.323], [-0.891, 9.634, 17.319], [-3.249, 9.633, 17.319], [-0.894, 1.759, 17.325], [-5.67, 5.68, 17.328], [1.531, 5.68, 17.329], [5.064, 7.679, 17.325], [1.482, 1.755, 17.327], [2.687, 7.675, 17.327], [-2.069, 7.656, 17.326], [-0.874, 5.685, 17.348], [-3.261, 5.685, 17.348], [0.316, 3.751, 17.348], [-4.454, 3.753, 17.348], [3.888, 5.677, 17.356], [0.28, 11.598, 17.357], [-0.878, 4.345, 19.12], [-2.067, 6.314, 19.108], [-4.453, 6.312, 19.106], [2.681, 2.368, 19.105], [1.508, 4.342, 19.113], [0.317, 6.313, 19.106], [-0.878, 8.286, 19.099], [-3.258, 8.285, 19.099], [3.875, 4.34, 19.129], [2.691, 6.321, 19.109], [1.491, 8.29, 19.105], [-2.068, 10.262, 19.107], [5.06, 6.326, 19.11], [3.87, 8.299, 19.11], [-5.644, 4.342, 19.114], [0.296, 10.261, 19.129], [7.42, 6.327, 19.109], [-2.068, 2.384, 19.11], [-3.257, 4.345, 19.119], [-6.827, 6.32, 19.109], [0.303, 2.378, 19.111], [-0.88, 5.687, 20.892], [-2.069, 7.658, 20.894], [-4.442, 7.661, 20.883], [2.683, 3.712, 20.892], [1.497, 5.689, 20.889], [0.305, 7.661, 20.883], [-0.884, 9.63, 20.892], [-3.254, 9.63, 20.891], [3.868, 5.69, 20.898], [2.679, 7.662, 20.895], [1.488, 9.633, 20.892], [6.239, 5.688, 20.891], [5.054, 7.663, 20.894], [-4.446, 3.716, 20.899], [-5.634, 5.689, 20.889], [0.302, 11.61, 20.898], [-0.884, 1.743, 20.894], [-2.069, 3.714, 20.889], [-3.257, 5.687, 20.892], [1.492, 1.742, 20.895], [0.308, 3.715, 20.899], [-0.882, 4.336, 22.673], [-2.067, 6.309, 22.678], [-4.435, 6.312, 22.666], [2.686, 2.37, 22.668], [1.491, 4.342, 22.667], [0.3, 6.312, 22.666], [-0.882, 8.29, 22.668], [-3.252, 8.29, 22.668], [3.867, 4.345, 22.674], [2.676, 6.315, 22.679], [1.487, 8.29, 22.668], [-2.068, 10.265, 22.664], [5.054, 6.311, 22.678], [3.867, 8.284, 22.673], [-5.627, 4.342, 22.667], [0.305, 10.265, 22.675], [7.427, 6.311, 22.678], [-2.068, 2.361, 22.681], [-3.253, 4.337, 22.672], [-6.811, 6.315, 22.679], [0.307, 2.364, 22.673], [-0.891, 5.664, 24.458], [-2.069, 7.661, 24.459], [-4.43, 7.661, 24.443], [2.687, 3.725, 24.44], [1.478, 5.689, 24.453], [0.292, 7.661, 24.444], [-0.88, 9.637, 24.443], [-3.259, 9.637, 24.442], [3.858, 5.696, 24.463], [2.666, 7.669, 24.458], [1.483, 9.645, 24.44], [6.239, 5.684, 24.49], [5.05, 7.646, 24.464], [-4.442, 3.702, 24.452], [-5.615, 5.689, 24.451], [0.312, 11.616, 24.464], [-0.878, 1.725, 24.463], [-2.069, 3.68, 24.448], [-3.247, 5.664, 24.458], [1.505, 1.748, 24.458], [0.304, 3.702, 24.452]]}, "structure_relaxed_in_r2scan": {"lattice_angstrom": [[8.308, 5.92, 0.0], [-8.308, 5.92, 0.0], [6.234, -0.883, 41.38]], "species": ["Be", "Be", "Be", "Be", "Be", "Be", "Be", "Be", "Be", "Be", "Be", "Be", "Be", "Be", "Be", "Be", "Be", "Be", "Be", "Be", "Be", "Be", "Be", "Be", "Be", "Be", "Be", "Be", "Be", "Be", "Be", "Be", "Be", "Be", "Be", "Be", "Be", "Be", "Be", "Be", "Be", "Ga", "As", "As", "Ga", "As", "As", "Ga", "Ga", "As", "As", "As", "As", "In", "In", "In", "In", "Ga", "Ga", "Ga", "Ga", "As", "As", "As", "As", "As", "In", "As", "In", "As", "In", "As", "In", "Ga", "As", "Ga", "As", "Ga", "As", "Ga", "As", "As", "In", "As", "In", "As", "In", "As", "In", "Ga", "As", "Ga", "As", "Ga", "As", "Ga", "As", "As", "In", "As", "In", "As", "In", "As", "In", "Ga", "As", "Ga", "As", "Ga", "As", "Ga", "As", "As", "As", "As", "As", "In", "In", "In", "In", "Ga", "Ga", "Ga", "Ga", "As", "As", "As", "As", "As", "As", "As", "As", "In", "In", "In", "In", "Ga", "Ga", "Ga", "Ga", "As", "As", "As", "As", "Be", "Be", "Be", "Be", "Be", "Be", "Be", "Be", "Be", "Be", "Be", "Be", "Be", "Be", "Be", "Be", "Be", "Be", "Be", "Be", "Be", "Be", "Be", "Be", "Be", "Be", "Be", "Be", "Be", "Be", "Be", "Be", "Be", "Be", "Be", "Be", "Be", "Be", "Be", "Be", "Be", "Be", "Be", "Be", "Be", "Be", "Be", "Be", "Be", "Be", "Be", "Be", "Be", "Be", "Be", "Be", "Be", "Be", "Be", "Be", "Be", "Be", "Be", "Be", "Be", "Be", "Be", "Be", "Be", "Be", "Be", "Be", "Be", "Be", "Be", "Be", "Be", "Be", "Be", "Be", "Be", "Be", "Be", "Be", "Be", "Be", "Be", "Be", "Be", "Be", "Be", "Be", "Be", "Be", "Be", "Be", "Be", "Be", "Be", "Be", "Be", "Be", "Be", "Be", "Be", "Be", "Be", "Be", "Be", "Be", "Be", "Be", "Be", "Be", "Be", "Be", "Be", "Be", "Be", "Be", "Be", "Be", "Be", "Be", "Be", "Be"], "cartesian_positions_angstrom": [[0.004, 5.22, -15.19], [-5.969, 7.203, -15.202], [5.978, 7.203, -15.202], [-4.737, 5.214, -15.191], [4.746, 5.215, -15.191], [3.519, 3.268, -15.166], [1.176, 11.108, -15.169], [-3.51, 3.268, -15.166], [-1.167, 11.108, -15.17], [-2.366, 9.12, -15.153], [2.375, 9.12, -15.153], [3.615, 7.225, -15.169], [-3.606, 7.225, -15.169], [-1.162, 3.271, -15.162], [1.171, 3.271, -15.162], [0.005, 1.288, -15.169], [-1.179, 7.169, -15.134], [1.188, 7.169, -15.134], [2.34, 5.261, -15.153], [-2.331, 5.262, -15.153], [0.005, 9.065, -15.09], [-5.916, 4.543, -13.44], [5.925, 4.544, -13.44], [-4.805, 6.57, -13.458], [0.004, 2.683, -13.434], [4.814, 6.57, -13.458], [3.61, 8.613, -13.422], [1.189, 4.6, -13.396], [-3.602, 8.613, -13.422], [-1.18, 4.599, -13.396], [-3.582, 4.588, -13.382], [3.591, 4.588, -13.382], [0.005, 10.466, -13.374], [7.176, 6.537, -13.408], [-7.168, 6.537, -13.407], [2.568, 6.568, -13.414], [-2.559, 6.568, -13.413], [-2.334, 2.677, -13.317], [2.343, 2.678, -13.317], [1.302, 8.567, -13.283], [-1.294, 8.568, -13.282], [0.004, 5.55, -11.465], [6.062, 7.209, -11.433], [-6.055, 7.209, -11.433], [0.002, 11.689, -11.413], [1.781, 7.278, -11.39], [-1.772, 7.278, -11.39], [3.885, 5.829, -11.396], [-3.878, 5.83, -11.396], [4.114, 4.559, -9.32], [-4.108, 4.56, -9.32], [0.003, 4.471, -9.276], [0.003, 10.52, -9.283], [-2.077, 8.949, -9.397], [2.084, 8.949, -9.396], [-2.08, 2.939, -9.35], [2.086, 2.939, -9.35], [0.002, 5.924, -7.271], [4.126, 5.928, -7.257], [-4.122, 5.929, -7.257], [0.002, 11.875, -7.233], [-2.065, 7.314, -7.312], [2.07, 7.313, -7.312], [6.212, 7.267, -7.272], [-6.208, 7.267, -7.272], [-4.154, 4.557, -5.193], [2.077, 8.88, -5.193], [0.0, 10.478, -5.193], [-2.077, 8.88, -5.193], [0.0, 4.557, -5.193], [-2.077, 2.96, -5.193], [4.154, 4.557, -5.193], [2.077, 2.96, -5.193], [-4.154, 5.92, -3.116], [2.077, 7.283, -3.116], [-8.308, 5.92, -3.116], [-2.077, 7.283, -3.116], [0.0, 5.92, -3.116], [6.231, 7.283, -3.116], [4.154, 5.92, -3.116], [-6.231, 7.283, -3.116], [-4.154, 4.557, -1.038], [2.077, 8.88, -1.038], [0.0, 10.478, -1.038], [-2.077, 8.88, -1.038], [0.0, 4.557, -1.038], [-2.077, 2.96, -1.038], [4.154, 4.557, -1.038], [2.077, 2.96, -1.038], [-4.154, 5.92, 1.038], [2.077, 7.283, 1.038], [-8.308, 5.92, 1.038], [-2.077, 7.283, 1.038], [0.0, 5.92, 1.038], [6.231, 7.283, 1.038], [4.154, 5.92, 1.038], [-6.231, 7.283, 1.038], [-4.154, 4.557, 3.116], [2.077, 8.88, 3.116], [0.0, 10.478, 3.116], [-2.077, 8.88, 3.116], [0.0, 4.557, 3.116], [-2.077, 2.96, 3.116], [4.154, 4.557, 3.116], [2.077, 2.96, 3.116], [-4.154, 5.92, 5.193], [2.077, 7.283, 5.193], [-8.308, 5.92, 5.193], [-2.077, 7.283, 5.193], [0.0, 5.92, 5.193], [6.231, 7.283, 5.193], [4.154, 5.92, 5.193], [-6.231, 7.283, 5.193], [0.005, 10.458, 7.253], [4.146, 4.538, 7.253], [-4.152, 4.548, 7.265], [-0.005, 4.547, 7.266], [-2.079, 8.865, 7.289], [2.072, 2.94, 7.294], [2.079, 8.86, 7.294], [-2.079, 2.94, 7.298], [0.034, 11.828, 9.314], [4.116, 5.909, 9.314], [-4.144, 5.901, 9.345], [-0.016, 5.903, 9.344], [6.23, 7.204, 9.345], [2.059, 7.275, 9.392], [-6.218, 7.276, 9.392], [-2.08, 7.284, 9.394], [-4.081, 4.462, 11.372], [-0.082, 4.464, 11.371], [4.078, 4.545, 11.375], [0.074, 10.464, 11.375], [-2.078, 9.016, 11.38], [-2.08, 2.812, 11.46], [2.031, 2.935, 11.511], [2.115, 8.849, 11.515], [-3.905, 5.742, 13.437], [-0.259, 5.737, 13.441], [0.167, 11.628, 13.518], [3.991, 5.706, 13.52], [-5.988, 7.139, 13.504], [1.829, 7.129, 13.508], [-2.078, 7.508, 13.51], [6.235, 7.054, 13.542], [-2.07, 2.436, 15.448], [2.67, 2.391, 15.472], [1.5, 8.314, 15.472], [-0.78, 4.373, 15.476], [-3.359, 4.373, 15.476], [-3.256, 8.32, 15.498], [-0.885, 8.322, 15.499], [0.271, 10.269, 15.511], [3.896, 4.348, 15.512], [5.08, 6.338, 15.563], [-6.866, 6.309, 15.567], [2.725, 6.312, 15.567], [7.394, 6.338, 15.564], [-5.654, 4.321, 15.575], [-2.068, 6.237, 15.592], [1.516, 4.321, 15.577], [-2.071, 10.266, 15.585], [0.388, 6.276, 15.632], [-4.523, 6.273, 15.636], [0.291, 2.451, 15.619], [3.877, 8.372, 15.62], [-2.069, 3.773, 17.279], [0.298, 7.656, 17.292], [-4.437, 7.656, 17.292], [2.717, 3.727, 17.322], [1.45, 9.648, 17.322], [6.238, 5.697, 17.326], [-0.894, 9.652, 17.32], [-3.247, 9.651, 17.32], [-0.901, 1.774, 17.316], [-5.679, 5.686, 17.328], [1.539, 5.686, 17.328], [5.069, 7.695, 17.316], [1.485, 1.765, 17.319], [2.682, 7.686, 17.319], [-2.07, 7.665, 17.315], [-0.876, 5.697, 17.35], [-3.261, 5.697, 17.349], [0.309, 3.767, 17.346], [-4.449, 3.769, 17.345], [3.89, 5.689, 17.363], [0.276, 11.609, 17.362], [-0.873, 4.353, 19.106], [-2.069, 6.319, 19.106], [-4.456, 6.314, 19.097], [2.68, 2.373, 19.09], [1.501, 4.347, 19.103], [0.317, 6.315, 19.097], [-0.884, 8.292, 19.086], [-3.256, 8.292, 19.086], [3.878, 4.354, 19.117], [2.684, 6.325, 19.103], [1.488, 8.294, 19.091], [-2.07, 10.273, 19.102], [5.062, 6.332, 19.101], [3.864, 8.303, 19.105], [-5.641, 4.347, 19.103], [0.29, 10.274, 19.117], [7.414, 6.332, 19.101], [-2.07, 2.394, 19.093], [-3.266, 4.353, 19.105], [-6.824, 6.324, 19.103], [0.304, 2.383, 19.105], [-0.88, 5.692, 20.883], [-2.07, 7.667, 20.886], [-4.444, 7.666, 20.874], [2.684, 3.723, 20.874], [1.493, 5.693, 20.878], [0.305, 7.667, 20.874], [-0.887, 9.644, 20.876], [-3.253, 9.644, 20.876], [3.868, 5.695, 20.887], [2.675, 7.674, 20.889], [1.484, 9.644, 20.874], [6.238, 5.695, 20.882], [5.054, 7.674, 20.884], [-4.448, 3.725, 20.891], [-5.632, 5.693, 20.878], [0.3, 11.615, 20.887], [-0.886, 1.754, 20.884], [-2.07, 3.723, 20.869], [-3.26, 5.692, 20.883], [1.494, 1.753, 20.889], [0.308, 3.725, 20.891], [-0.885, 4.337, 22.66], [-2.07, 6.312, 22.665], [-4.436, 6.312, 22.648], [2.681, 2.374, 22.66], [1.493, 4.34, 22.651], [0.296, 6.312, 22.648], [-0.891, 8.297, 22.657], [-3.248, 8.297, 22.657], [3.866, 4.351, 22.664], [2.671, 6.319, 22.665], [1.487, 8.295, 22.66], [-2.07, 10.269, 22.648], [5.049, 6.316, 22.661], [3.863, 8.285, 22.664], [-5.633, 4.34, 22.651], [0.302, 10.271, 22.664], [7.428, 6.316, 22.661], [-2.07, 2.362, 22.67], [-3.254, 4.336, 22.659], [-6.811, 6.319, 22.665], [0.306, 2.364, 22.664], [-0.898, 5.668, 24.439], [-2.07, 7.669, 24.442], [-4.43, 7.664, 24.433], [2.688, 3.727, 24.425], [1.477, 5.69, 24.433], [0.29, 7.664, 24.433], [-0.89, 9.645, 24.423], [-3.25, 9.644, 24.423], [3.854, 5.704, 24.443], [2.665, 7.677, 24.451], [1.48, 9.647, 24.425], [6.238, 5.695, 24.475], [5.041, 7.654, 24.454], [-4.448, 3.707, 24.441], [-5.617, 5.691, 24.433], [0.314, 11.624, 24.444], [-0.873, 1.734, 24.454], [-2.07, 3.68, 24.431], [-3.241, 5.668, 24.439], [1.503, 1.756, 24.451], [0.309, 3.706, 24.441]]}}, {"contact_face": "(10-11)", "contact_strains_percent": [4.6, 2.1], "area_angstrom2": 49.2, "formula": "As26Be79Ga12In12", "electron_barrier_eV": -0.14, "hole_barrier_eV": 0.66, "interface_energy_J_per_m2": 1.6, "rough_electron_barriers_at_the_semiconductors_upper_and_lower_faces_from_the_field_in_its_middle_eV": [0.03, -0.32], "k_mesh": [4, 4, 1], "largest_force_eV_per_angstrom": 0.079, "relaxation_settled": true, "thickest_mixed_layer_angstrom": 0.0, "contact_atoms": 79, "contact_atoms_over_3.6_angstrom_from_the_semiconductors": 56, "structure_from_the_learned_potential": {"lattice_angstrom": [[4.154, 5.92, 0.0], [-4.154, 5.92, 0.0], [1.792, -0.415, 39.806]], "species": ["Be", "Be", "Be", "Be", "Be", "Be", "Be", "Be", "Be", "Be", "Be", "Be", "Be", "Be", "Be", "Be", "Be", "Be", "Be", "As", "In", "As", "In", "Ga", "As", "Ga", "As", "As", "As", "In", "In", "Ga", "Ga", "As", "As", "As", "In", "As", "In", "Ga", "As", "Ga", "As", "As", "In", "As", "In", "Ga", "As", "Ga", "As", "As", "In", "As", "In", "Ga", "As", "Ga", "As", "As", "As", "In", "In", "Ga", "Ga", "As", "As", "As", "As", "Be", "Be", "Be", "Be", "Be", "Be", "Be", "Be", "Be", "Be", "Be", "Be", "Be", "Be", "Be", "Be", "Be", "Be", "Be", "Be", "Be", "Be", "Be", "Be", "Be", "Be", "Be", "Be", "Be", "Be", "Be", "Be", "Be", "Be", "Be", "Be", "Be", "Be", "Be", "Be", "Be", "Be", "Be", "Be", "Be", "Be", "Be", "Be", "Be", "Be", "Be", "Be", "Be", "Be", "Be", "Be", "Be", "Be", "Be", "Be"], "cartesian_positions_angstrom": [[-2.068, 7.546, -17.48], [2.103, 4.062, -17.413], [2.087, 8.768, -17.382], [2.089, 6.415, -17.376], [-2.046, 5.181, -17.337], [0.186, 5.225, -17.104], [0.202, 9.973, -17.075], [-3.966, 6.373, -17.072], [0.177, 2.844, -17.076], [0.197, 7.539, -17.072], [-1.16, 8.727, -15.875], [3.066, 7.547, -15.727], [-1.069, 4.032, -15.654], [3.109, 5.171, -15.628], [-1.104, 6.406, -15.615], [-2.961, 7.573, -15.527], [1.159, 3.986, -15.443], [1.166, 6.365, -15.356], [-3.054, 5.344, -15.343], [-0.006, 5.086, -13.853], [1.876, 8.506, -13.786], [0.003, 10.431, -13.519], [-2.052, 8.676, -13.455], [-0.011, 11.793, -11.431], [2.117, 7.312, -11.454], [0.045, 5.96, -11.399], [-2.087, 7.241, -11.339], [0.0, 4.549, -9.379], [0.008, 10.476, -9.346], [2.074, 8.885, -9.345], [-2.066, 8.904, -9.292], [0.006, 5.918, -7.267], [-0.0, 11.841, -7.253], [2.081, 7.283, -7.282], [-2.074, 7.272, -7.266], [0.0, 10.478, -5.193], [-2.077, 8.88, -5.193], [0.0, 4.557, -5.193], [-2.077, 2.96, -5.193], [-4.154, 5.92, -3.116], [-2.077, 7.283, -3.116], [0.0, 5.92, -3.116], [2.077, 7.283, -3.116], [0.0, 10.478, -1.038], [-2.077, 8.88, -1.038], [0.0, 4.557, -1.038], [-2.077, 2.96, -1.038], [-4.154, 5.92, 1.038], [-2.077, 7.283, 1.038], [0.0, 5.92, 1.038], [2.077, 7.283, 1.038], [0.0, 10.478, 3.116], [-2.077, 8.88, 3.116], [0.0, 4.557, 3.116], [-2.077, 2.96, 3.116], [-4.154, 5.92, 5.193], [-2.077, 7.283, 5.193], [0.0, 5.92, 5.193], [2.077, 7.283, 5.193], [0.005, 10.344, 7.135], [-0.017, 4.545, 7.179], [-2.132, 8.814, 7.377], [2.118, 8.783, 7.43], [-0.028, 6.094, 9.038], [-0.035, 11.704, 9.113], [-2.201, 7.257, 9.615], [2.146, 7.171, 9.673], [-0.388, 9.748, 10.782], [-0.473, 4.628, 10.898], [-1.856, 8.308, 11.813], [2.295, 7.192, 12.049], [-1.798, 5.974, 12.171], [-1.889, 3.604, 12.193], [2.336, 4.802, 12.199], [0.4, 8.399, 12.452], [0.423, 5.956, 12.503], [0.446, 1.238, 12.558], [0.448, 3.554, 12.55], [0.408, 10.782, 12.58], [-0.89, 7.174, 13.816], [-0.898, 2.415, 13.834], [3.244, 6.008, 13.855], [-0.868, 9.57, 13.934], [-0.865, 4.785, 13.941], [1.357, 7.181, 14.137], [1.402, 2.456, 14.155], [-2.757, 5.965, 14.188], [1.365, 9.547, 14.216], [1.383, 4.791, 14.223], [0.068, 5.988, 15.58], [0.064, 3.617, 15.597], [0.07, 1.254, 15.548], [0.067, 10.723, 15.605], [0.06, 8.348, 15.568], [2.326, 5.987, 15.89], [-1.829, 9.528, 15.911], [-1.818, 7.17, 15.891], [-1.827, 4.806, 15.925], [2.322, 8.355, 15.88], [1.03, 4.8, 17.295], [1.026, 2.431, 17.273], [-3.13, 5.985, 17.283], [1.03, 9.537, 17.3], [1.03, 7.168, 17.281], [-0.873, 10.723, 17.617], [-0.871, 8.35, 17.61], [-0.872, 5.983, 17.613], [-0.874, 3.611, 17.615], [3.276, 7.171, 17.598], [1.983, 3.616, 18.995], [-2.174, 7.165, 18.982], [-2.166, 4.797, 19.004], [1.982, 8.35, 19.001], [1.984, 5.984, 18.991], [0.083, 9.542, 19.318], [0.083, 7.16, 19.319], [0.083, 4.793, 19.316], [0.086, 2.429, 19.313], [0.086, 11.905, 19.313], [-1.225, 8.362, 20.669], [-1.22, 5.958, 20.697], [-1.21, 3.606, 20.72], [2.933, 7.165, 20.698], [2.937, 4.81, 20.702], [1.048, 8.35, 21.045], [1.037, 5.962, 21.006], [1.046, 3.608, 21.016], [-3.104, 7.169, 21.021], [-3.117, 4.803, 21.016]]}, "structure_relaxed_in_r2scan": {"lattice_angstrom": [[4.154, 5.92, 0.0], [-4.154, 5.92, 0.0], [1.813, -0.42, 39.776]], "species": ["Be", "Be", "Be", "Be", "Be", "Be", "Be", "Be", "Be", "Be", "Be", "Be", "Be", "Be", "Be", "Be", "Be", "Be", "Be", "As", "In", "As", "In", "Ga", "As", "Ga", "As", "As", "As", "In", "In", "Ga", "Ga", "As", "As", "As", "In", "As", "In", "Ga", "As", "Ga", "As", "As", "In", "As", "In", "Ga", "As", "Ga", "As", "As", "In", "As", "In", "Ga", "As", "Ga", "As", "As", "As", "In", "In", "Ga", "Ga", "As", "As", "As", "As", "Be", "Be", "Be", "Be", "Be", "Be", "Be", "Be", "Be", "Be", "Be", "Be", "Be", "Be", "Be", "Be", "Be", "Be", "Be", "Be", "Be", "Be", "Be", "Be", "Be", "Be", "Be", "Be", "Be", "Be", "Be", "Be", "Be", "Be", "Be", "Be", "Be", "Be", "Be", "Be", "Be", "Be", "Be", "Be", "Be", "Be", "Be", "Be", "Be", "Be", "Be", "Be", "Be", "Be", "Be", "Be", "Be", "Be", "Be", "Be"], "cartesian_positions_angstrom": [[-2.082, 7.547, -17.464], [2.1, 4.107, -17.415], [2.067, 8.77, -17.385], [2.078, 6.438, -17.365], [-2.053, 5.183, -17.336], [0.166, 5.256, -17.098], [0.213, 9.988, -17.047], [-3.97, 6.367, -17.058], [0.177, 2.856, -17.044], [0.209, 7.558, -17.009], [-1.198, 8.746, -15.906], [3.052, 7.546, -15.724], [-1.082, 4.044, -15.664], [3.096, 5.179, -15.631], [-1.13, 6.447, -15.627], [-2.987, 7.59, -15.501], [1.159, 4.014, -15.476], [1.154, 6.327, -15.355], [-3.057, 5.397, -15.347], [-0.006, 4.985, -13.799], [1.862, 8.484, -13.8], [0.014, 10.412, -13.507], [-2.12, 8.745, -13.44], [0.018, 11.783, -11.427], [2.152, 7.303, -11.446], [0.081, 5.954, -11.419], [-2.064, 7.232, -11.348], [0.014, 4.553, -9.354], [0.015, 10.468, -9.335], [2.093, 8.874, -9.355], [-2.066, 8.882, -9.31], [0.014, 5.915, -7.271], [0.006, 11.831, -7.264], [2.089, 7.283, -7.277], [-2.07, 7.272, -7.26], [0.0, 10.478, -5.193], [-2.077, 8.88, -5.193], [0.0, 4.557, -5.193], [-2.077, 2.96, -5.193], [-4.154, 5.92, -3.116], [-2.077, 7.283, -3.116], [0.0, 5.92, -3.116], [2.077, 7.283, -3.116], [0.0, 10.478, -1.038], [-2.077, 8.88, -1.038], [0.0, 4.557, -1.038], [-2.077, 2.96, -1.038], [-4.154, 5.92, 1.038], [-2.077, 7.283, 1.038], [0.0, 5.92, 1.038], [2.077, 7.283, 1.038], [0.0, 10.478, 3.116], [-2.077, 8.88, 3.116], [0.0, 4.557, 3.116], [-2.077, 2.96, 3.116], [-4.154, 5.92, 5.193], [-2.077, 7.283, 5.193], [0.0, 5.92, 5.193], [2.077, 7.283, 5.193], [0.017, 10.348, 7.132], [-0.011, 4.536, 7.171], [-2.117, 8.814, 7.374], [2.124, 8.774, 7.446], [-0.038, 6.103, 9.033], [-0.041, 11.715, 9.127], [-2.205, 7.273, 9.583], [2.132, 7.173, 9.68], [-0.417, 9.748, 10.76], [-0.489, 4.634, 10.89], [-1.886, 8.298, 11.855], [2.265, 7.188, 12.056], [-1.806, 5.965, 12.208], [-1.891, 3.6, 12.22], [2.308, 4.818, 12.202], [0.391, 8.403, 12.462], [0.403, 5.964, 12.507], [0.416, 1.236, 12.571], [0.429, 3.544, 12.552], [0.397, 10.785, 12.558], [-0.893, 7.173, 13.83], [-0.913, 2.412, 13.836], [3.223, 6.011, 13.844], [-0.878, 9.575, 13.927], [-0.868, 4.79, 13.945], [1.337, 7.18, 14.15], [1.398, 2.446, 14.15], [-2.769, 5.975, 14.198], [1.351, 9.561, 14.212], [1.37, 4.79, 14.218], [0.079, 5.99, 15.59], [0.063, 3.62, 15.601], [0.057, 1.258, 15.545], [0.069, 10.726, 15.614], [0.068, 8.355, 15.576], [2.318, 5.988, 15.876], [-1.826, 9.537, 15.912], [-1.825, 7.176, 15.888], [-1.826, 4.812, 15.93], [2.312, 8.358, 15.874], [1.029, 4.807, 17.294], [1.032, 2.435, 17.283], [-3.123, 5.991, 17.284], [1.035, 9.546, 17.304], [1.032, 7.169, 17.286], [-0.862, 10.736, 17.61], [-0.867, 8.352, 17.597], [-0.869, 5.992, 17.601], [-0.86, 3.612, 17.612], [3.288, 7.173, 17.582], [1.994, 3.622, 18.986], [-2.166, 7.167, 18.98], [-2.157, 4.8, 18.998], [2.0, 8.351, 19.003], [2.001, 5.997, 18.994], [0.102, 9.55, 19.32], [0.104, 7.165, 19.32], [0.096, 4.81, 19.309], [0.093, 2.429, 19.306], [0.089, 11.912, 19.29], [-1.204, 8.363, 20.661], [-1.202, 5.963, 20.686], [-1.2, 3.625, 20.705], [2.95, 7.154, 20.698], [2.952, 4.829, 20.676], [1.056, 8.365, 21.057], [1.035, 5.947, 21.0], [1.061, 3.632, 21.017], [-3.08, 7.162, 21.018], [-3.104, 4.83, 21.011]]}}], "notes_on_the_results": {"notes": ["in cell 4 the two interfaces together are rich in the semiconductor's anions, as the search could choose among a face's endings and add atoms; a real contact with fewer to draw on could have another barrier", "at electron barriers under 0.17 eV the Fermi level is inside r²SCAN's own conduction band, whose electrons may hold the barrier up", "the search could add or remove atoms at the chemical potentials given, as if from a reservoir, and the interface energy includes what that gained; had the two crystals been their only source, with pure elements left over or the alloy's proportions shifted, the same cells would give 1.68 J/m², or less if those elements reacted in turn", "the calculated gap is 0.2 to 0.4 eV narrower than the measured one"]}, "run_times": ["structure search with the learned potential PET-MAD, 5 runs (129 to 271 atoms): 651 to 2,218 s each on 16 vCPUs (AMD EPYC).", "r²SCAN relaxation in our DFT code, 4 runs (129 to 271 atoms): 104 to 496 s each on 16 vCPUs (AMD EPYC, Intel Xeon).", "r²SCAN single point in our DFT code (214 atoms): 2,294 s on 16 vCPUs (Intel Xeon).", "r²SCAN single point in our DFT code, 2 runs (129 to 140 atoms): 116 to 133 s each on 16 vCPUs (AMD EPYC, Intel Xeon).", "r²SCAN single point in our DFT code (271 atoms): 445 s on 60 vCPUs (AMD EPYC)."]}